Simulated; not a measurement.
{"formula": "MnNi2Pt3", "space_group": "Cmmm", "property": "plasma frequency and Fermi velocity", "method": {"name": "r²SCAN", "program": "The DFT code and BoltzTraP2 26.3.1", "known_error": "In our tests on 28 metals, its plasma frequencies missed the measured ones by 13% in the median and were mostly too high, most of all in the magnets Fe and FeSn, at 1.7 and 2.6 times the measured."}, "notes": ["BoltzTraP2 interpolated the bands from 1930 irreducible k-points. The sums over the Fermi surface are at 300 K, without spin–orbit coupling. The plasma frequency is Drude's, unscreened. All electrons are taken to have one mean free path λ, which isn't calculated. Correlations that make electrons heavier are left out.", "These are the figures of the magnetic order that is given, and can change much with that order.", "The remaining notes are on the crystal's structure and ground state.", "A non-collinear magnetic order, of which none was calculated, may be lower.", "r²SCAN can give a metal moments that are too large, or that the real one lacks, and can choose the wrong order."], "caution": "The crystal's structure or ground state is in some doubt; see the notes after the results.", "values": {"plasma_frequency_eV": 4.25, "rms_fermi_velocity_1e5_m_per_s": 3.62, "resistivity_times_mean_free_path_1e-16_ohm_m2": 12.7, "lowest_plasma_frequency_eV": 3.58, "highest_plasma_frequency_eV": 4.73, "resistivity_times_mean_free_path_along_best_axis_1e-16_ohm_m2": 10.4, "resistivity_times_mean_free_path_along_worst_axis_1e-16_ohm_m2": 18.2, "spin_polarisation_of_current_percent": 57}, "structure": {"cell": {"a": 3.873, "b": 11.626, "c": 7.277}, "sites": [["Mn", "4i", 0, 0.337, 0], ["Ni", "2a", 0, 0, 0], ["Ni", "2d", 0, 0, 0.5], ["Ni", "4j", 0, 0.3319, 0.5], ["Pt", "4l", 0, 0.5, 0.2558], ["Pt", "8n", 0, 0.1656, 0.2562]], "relaxed_in": "r²SCAN", "starting_structure": "a calculated one from the Alexandria database"}, "ground_state": {"method": "r²SCAN", "program": "dft", "energy_above_hull_meV_per_atom": 25, "magnetic_order": "ferrimagnetic"}, "notes_on_the_results": {"notes": ["The plasma frequency is 4.73 eV along a, 4.36 along b and 3.58 along c, with a root mean square of 4.25.", "The resistivity times λ is 10.4 × 10⁻¹⁶ Ω m² along a, 11.8 along b and 18.2 along c, with a harmonic mean of 12.7.", "The mean plasma frequency is 3.77 eV for the majority spin and 1.96 eV for the minority spin, which add in squares. In these sums the two spins have 0.19 and 0.53 states per eV and atom, with root-mean-square velocities of 6.30 and 1.94 × 10⁵ m/s. With one relaxation time, the current's spin polarisation is 57%, in favour of the majority spin.", "The remaining notes are on the crystal's structure and ground state.", "In its magnetic order, a distortion shifts atoms by up to 0.02 Å, which is averaged out in the structure that is given."]}, "run_times": {"this_property": ["r²SCAN single point with band energies, 27 runs (24 atoms, 324 k-points, spin-polarised): from 61 s (bands at 54 k-points) to 3.8 min (bands at 160 k-points) on 16 vCPUs, summing to 53 min.", "BoltzTraP2, band interpolation and Boltzmann transport, 5 runs (24 atoms, 34 bands): from 11 s (54 irreducible k-points) to 61 s (1,930 irreducible k-points) on 4 vCPUs (AMD EPYC), summing to 2.2 min.", "Together these used 14 vCPU-hours."]}}